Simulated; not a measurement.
{"formula": "Na15Pb4", "space_group": "I-43d", "property": "Bader charges", "method": {"name": "r²SCAN, with Bader's analysis of the density", "program": "our DFT code", "known_error": "In our tests on over 100 crystals, our DFT code's and VASP's mean charges of an element differed by 0.01 e in the median, and by about 0.3 e at most, in perchlorates, where our DFT code's match a calculation with all the electrons."}, "notes": ["A Bader charge is not an oxidation state: in a salt it's usually smaller, and in an alloy it also counts how the atoms share the space.", "Our own script averages the atoms' charges, and gives any maximum of the density on a bond between two like atoms of a non-metal or metalloid to those atoms.", "Electrons between the atoms, as in an electride, count as an atom's unless the density has a maximum there.", "The values leave out spin–orbit coupling."], "caution": "The crystal's structure or ground state is in some doubt; see the notes after the results.", "structure": {"cell": {"a": 13.204}, "sites": [["Na", "12a", 0.375, 0, 0.25], ["Na", "48e", 0.0392, 0.3761, 0.1517], ["Pb", "16c", 0.2083, 0.2083, 0.2083]], "relaxed_in": "r²SCAN", "starting_structure": "a measured one from the Crystallography Open Database"}, "values": {"mean_charges_e": {"Na": 0.71, "Pb": -2.68}, "mean_basin_volumes_Å3": {"Na": 13.7, "Pb": 92.4}}, "ground_state": {"method": "r²SCAN", "program": "our DFT code", "energy_above_hull_meV_per_atom": 0, "magnetic_order": "ferromagnetic", "kind_of_order_is_decided_in_this_method": false}, "notes_on_the_results": {"notes": ["The remaining notes are on the crystal's structure and ground state.", "The magnetic order is undecided, since the lowest states are too close to rank with confidence. DFT often gives a metal weak moments that the real one lacks, so this one's may not be real.", "The moments vanish in a run with spin–orbit coupling, so the magnetic order that is given may exist only without it."]}, "run_times": {"this_property": ["Our DFT code, r²SCAN single point with Bader charges (38 atoms, 5×5×5 k-mesh, spin-polarised): 2.3 min on 16 vCPUs (Intel Xeon)."]}}